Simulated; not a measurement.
{"step": "MoBr4* + H* → MoBr3* + HBr*", "face": "Mo₅Si₃(110)", "about": "Part of a network of reactions for the thermal atomic layer deposition of Mo5Si3 on itself. The slab was cut from the crystal at rev-vdW-DF2's lattice (a = 9.661, c = 4.905 Å), and is 6.8 Å thick, with its lowest 39% of atoms held and Si outermost. In rev-vdW-DF2 it had the lowest surface energy of 18 endings of 3 low-index faces that aren't polar, each in its smallest cell, at chemical potentials midway between those of the film's equilibria with its two neighbouring solids. In rev-vdW-DF2's tests of this slab with Cl, CO and an adatom, a finer k-mesh than the energies' moved an energy of adsorption by up to 0.01 eV (0.7%), a wider cell (where the site was the same) by 0.010 eV (0.5%), and more held layers by 0.11 eV (5.8%), where the percentages are of those energies' mean size.", "method": "Plane-wave PAW DFT in our DFT code. rev-vdW-DF2 made the structures and vibrations, from starts that learned potentials proposed, and r²SCAN+rVV10, optB88-vdW and RPBE are single points on those structures. optB88-vdW is close kin to rev-vdW-DF2, so their agreement shows little, and RPBE has no dispersion, so it binds large fragments too weakly. A star marks what is adsorbed. Each fragment is alone in its cell on a clean face, where a film that grows is crowded and rough. Energies are electronic, with no zero-point energy unless they say so. The slab is Mo30Si24, with its lowest 21 atoms held, in a cell of 1.01 nm² by 22.5 Å, with a dipole correction. Its k-mesh is 2×2 shifted for structures and 3×3 for energies, which are extrapolated from a Gaussian smearing of 0.2 eV. Each energy had a search for lower electronic states. rev-vdW-DF2's also tested for a magnet, and the other methods have spin only where it found one. Wavenumbers are with the slab held still, so by the reduced mass the stretch of a bond to one of its atoms is too low, by up to about half where that atom is much the lighter. Reactants and products are each at their lowest found, and apart, from runs that aren't among those timed here. For a metal complex that any cycle doses, a whole silane, H2, O2, O3 and N2O, that is only among the forms in which it lands from the gas. Atoms count as bonded within 1.22 times the sum of their covalent radii plus 0.1 Å, and hollows of different stacking aren't told apart.", "search": "The learned potential PET-MAD began 36 scans and 80 guesses with the bonds half made, and refined the lowest. DFT tried 1 of the lowest paths, and a lower one may exist. Moves between sites and conformers are taken to be faster than the step. One calculator jumped between all these structures, which is the likely cause of any warning on its trajectory's energy.", "known_errors": ["Against 15 barriers of small molecules on Ru, Rh, Ir and NiAl, derived from measurements (three are those of functionals that match molecular beams, one of them RPBE), the mean absolute error was 0.41 eV (46% of the mean size) in rev-vdW-DF2, 0.50 (55%) in r²SCAN+rVV10, 0.35 (39%) in optB88-vdW and 0.16 (18%) in RPBE. On average rev-vdW-DF2 put the 7 from the gas 0.56 eV (77%) too low, the 5 splittings on the surface 0.29 eV (31%) too low and the 3 recombinations 0.28 eV (22%) too high. In rev-vdW-DF2, 29 differences between them of over 0.2 eV (0.87 on average) were 58% off, and 86% had the right sign. So rev-vdW-DF2 missed our pass mark (0.2 eV and 25%, with differences under 50% off and 85% right in sign). RPBE met it. Trends between faces are barely tested. No measured case had a halogen, a precursor or a large ligand, or was on Mo or a silicide.", "In all 26 whole reactions that were checked against tabulated enthalpies (of metal halides, carbonyls and RuO₄), all four methods put the way from the gaseous precursor to the film too far uphill, by a mean 1.6 to 1.9 eV a molecule (47% to 57% of the mean size). Their spread doesn't show this error, and how it's shared among the steps is unknown.", "A random 162 steps were searched again on PET-MAD alone, about three times as hard and from another seed. In rev-vdW-DF2 its top was over 0.1 eV lower (about 14% of a typical barrier) in 24, and that much higher in 11. Only 10 of the lower ones were converged saddles that lead to the products, and those were at most 0.5 eV lower.", "As a test of the program alone, VASP made r²SCAN+rVV10 single points on the same structures for 1099 steps of smaller fragments without spin. Its barriers differed from our DFT code's by a mean 0.004 eV (0.6% of their mean size), and by at most 0.03."], "outcome": "On the lowest proposed path DFT couldn't converge this step's saddle, so the barrier is only an estimate, which may be too high or too low. The top is no stationary point: DFT relaxed it with its reacting coordinates held where PET-MAD's path was highest, and with springs on any other bond within the adsorbate that was about to part. Its distances from the slab were held too, as a first relaxation slid away from that point or was otherwise unsound. ", "reaction_energy_eV": {"rev-vdW-DF2": -0.19, "r²SCAN+rVV10": -0.14, "optB88-vdW": -0.08, "RPBE": -0.15, "range": "0.11 eV, 79% of their mean size (0.11 eV without RPBE)", "signs": "agree"}, "in_rev-vdW-DF2": {"apart": {"MoBr4*": "Mo to 1 Mo and 2 Si; Br to 2 Mo", "H*": "H to 2 Mo", "MoBr3*": "Mo to 3 Mo and 3 Si; Br to 2 Mo (×2)", "HBr*": "no bond to the slab"}, "at_the_top": {"bonds_to_the_slab_Å": {"Mo1–Si(s)": [2.41, 2.43], "Br4–Mo(s)": [2.99]}, "own_bonds_Å": {"Mo1–Br2": 2.45, "Mo1–Br3": 2.46, "Mo1–Br5": 2.41, "Br4–H6": 1.45}, "bader_charge_e": -0.31, "bader_charges_e": {"Mo1": 0.92, "Br2": -0.42, "Br3": -0.41, "Br4": -0.11, "Br5": -0.41, "H6": 0.13}, "work_function_eV": {"clean": 4.92, "with_it": 5.09}, "d_band_centre_of_the_bonded_atoms_when_clean_eV": -0.32, "moment_of_the_cell_μB": 0.84, "largest_move_of_a_slab_atom_Å": 0.08, "wavenumbers_cm-1": "180i 82i 14i 23 32 38 42 48 58 62 68 87 96 168 240 260 286 2335", "structure_Å": "Mo1 0.00 0.00 2.10; Br2 -2.15 0.13 3.27; Br3 0.66 -2.18 3.04; Br4 -3.10 -3.27 1.98; Br5 1.63 1.74 2.44; H6 -3.48 -4.63 2.28; Si(s) -1.15 0.60 0.05; Si(s) 0.64 -1.04 0.02; Mo(s) -3.55 -3.76 -0.94"}}, "run_times": ["a search for a fragment's poses with the learned potential PET-MAD (59 atoms): 985 s on 16 vCPUs (Intel Xeon).", "a search for a step's saddles with the learned potential PET-MAD (60 atoms): 3,351 s on 16 vCPUs (AMD EPYC).", "rev-vdW-DF2 search for a saddle and its ends in our DFT code, with the learned potential PET-MAD choosing the steps (60 atoms): 4,932 s on 16 vCPUs (Intel Xeon).", "rev-vdW-DF2 relaxation of a slab in our DFT code (54 atoms): 20 s on 16 vCPUs (AMD EPYC).", "rev-vdW-DF2 single point on a slab in our DFT code, with a search for lower electronic states, 3 runs (54 to 60 atoms): 14 to 178 s each on 16 vCPUs (AMD EPYC, Intel Xeon).", "r²SCAN+rVV10 single point on a slab in our DFT code, with a search for lower electronic states, 2 runs (54 to 60 atoms): 105 to 324 s each on 16 vCPUs (AMD EPYC, Intel Xeon).", "optB88-vdW single point on a slab in our DFT code, with a search for lower electronic states, 2 runs (54 to 60 atoms): 19 to 625 s each on 16 vCPUs (AMD EPYC, Intel Xeon).", "RPBE single point on a slab in our DFT code, with a search for lower electronic states, 2 runs (54 to 60 atoms): 16 to 268 s each on 16 vCPUs (AMD EPYC, Intel Xeon).", "rev-vdW-DF2 relaxation of a held top in our DFT code, with the learned potential PET-MAD choosing the steps (60 atoms): 114 s on 16 vCPUs (AMD EPYC).", "rev-vdW-DF2 force constants of an adsorbate by finite differences in our DFT code (60 atoms): 535 s on 16 vCPUs (AMD EPYC)."]}